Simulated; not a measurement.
{"formula": "RbLiBeBr4", "space_group": "P2_1/m", "property": "spin–orbit splittings at the band edges", "method": {"name": "r²SCAN with spin–orbit coupling", "program": "dft", "known_error": "In our tests on 11 semiconductors with no atom heavier than tellurium, r²SCAN's split-off energies were typically 5% under the measured ones (in Carrier and Wei, arXiv:cond-mat/0403409), while its gaps are usually too narrow, and its spin splittings have had only one test against measurement (Sakano et al., arXiv:1205.3005)."}, "notes": ["The bands, and so the gap, were made self-consistent with spin–orbit coupling, with no atom moved.", "The crystal has an inversion, which with time reversal keeps every level twofold, so no band's spins are split.", "The remaining notes are on the crystal's structure and ground state.", "The gap of a halide in r²SCAN+rVV10 is typically 25 to 35% too narrow, by our tests."], "structure": {"cell": {"a": 5.872, "b": 7.242, "c": 9.448, "beta": 109.76}, "sites": [["Rb", "2e", 0.1713, 0.25, 0.3918], ["Li", "2e", 0.3771, 0.25, 0.9972], ["Be", "2e", 0.6662, 0.25, 0.7949], ["Br", "2e", 0.7816, 0.25, 0.6011], ["Br", "2e", 0.9556, 0.25, 0.0084], ["Br", "4f", 0.4281, 0.0087, 0.7861]], "relaxed_in": "r²SCAN+rVV10", "starting_structure": "a calculated one from the Alexandria database"}, "values": {"r²SCAN_gap_without_the_coupling_eV": 4.9, "r²SCAN_gap_with_the_coupling_eV": 4.87, "valence_top_at": "Γ", "conduction_bottom_at": "Γ", "valence_spin_splitting_meV": 0, "valence_spin_splitting_coefficient_α_eV_Å": 0, "conduction_spin_splitting_meV": 0, "conduction_spin_splitting_coefficient_α_eV_Å": 0}, "ground_state": {"method": "r²SCAN+rVV10", "program": "dft", "energy_above_hull_meV_per_atom": 21, "magnetic_order": "none"}, "notes_on_the_results": {"notes": ["Without the coupling, neither edge is a threefold level that lies clear of the other bands, so no split-off energy is given."]}, "run_times": {"this_property": ["r²SCAN single point (14 atoms, 24 k-points): 8 s on 4 vCPUs (Intel Xeon).", "r²SCAN single point (14 atoms, 112 k-points): 5 s on 16 vCPUs (Intel Xeon).", "r²SCAN single point with band energies (14 atoms, 24 k-points, bands at 76 k-points): 4 s on 16 vCPUs (AMD EPYC).", "r²SCAN single point with band energies (14 atoms, 24 k-points, bands at 5 k-points): 9 s on 4 vCPUs (Intel Xeon).", "r²SCAN+SOC single point with band energies (14 atoms, 24 k-points, with a search for the band edges over many further k-points): 12 s on 16 vCPUs (Intel Xeon).", "Together these used 6.7 vCPU-minutes."]}}